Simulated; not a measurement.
{"formula": "BaMoF5", "space_group": "C2/c", "property": "Bader charges", "method": {"name": "r²SCAN+U (U = 2.7 eV on Mo), with Bader's analysis of the density", "program": "our DFT code", "known_error": "In our tests on over 100 crystals, our DFT code's and VASP's mean charges of an element differed by 0.01 e in the median, and by about 0.3 e at most, in perchlorates, where our DFT code's match a calculation with all the electrons."}, "notes": ["A Bader charge is not an oxidation state: in a salt it's usually smaller, and in an alloy it also counts how the atoms share the space.", "Our own script averages the atoms' charges, and gives any maximum of the density on a bond between two like atoms of a non-metal or metalloid to those atoms.", "The remaining notes are on the crystal's structure and ground state.", "The gap in r²SCAN+U may be too narrow, but a U on Mo or W can also open a gap in a crystal that is really a metal.", "r²SCAN+U can choose the wrong magnetic order, or give one to a crystal that really has none."], "caution": "The crystal's structure or ground state is in some doubt; see the notes after the results.", "values": {"mean_charges_e": {"Ba": 1.76, "Mo": 2.19, "F": -0.79}, "mean_basin_volumes_Å3": {"Ba": 25.4, "Mo": 13.3, "F": 17.2}}, "structure": {"cell": {"a": 10.001, "b": 7.269, "c": 8.281, "beta": 114.44}, "sites": [["Ba", "4e", 0, 0.4558, 0.25], ["Mo", "4a", 0, 0, 0], ["F", "4e", 0, 0.067, 0.25], ["F", "8f", 0.0095, 0.2823, 0.9725], ["F", "8f", 0.2225, 0.019, 0.6128]], "relaxed_in": "r²SCAN+U (U = 2.7 eV on Mo)", "starting_structure": "a calculated one from the Alexandria database"}, "ground_state": {"method": "r²SCAN+U", "program": "our DFT code", "energy_above_hull_meV_per_atom": 45, "magnetic_order": "antiferromagnetic"}, "notes_on_the_results": {"notes": ["The basins leave out 9% of the cell, where the density is under 0.001 electrons per bohr³.", "The remaining notes are on the crystal's structure and ground state.", "The crystal lies 45 meV per atom above another structure of this formula, one built by analogy with a form of BaCrF₅, in space group P2_12_12_1."]}, "run_times": {"this_property": ["Our DFT code, r²SCAN+U single point with Bader charges (14 atoms, 144 k-points, spin-polarised): 39 s on 16 vCPUs (AMD EPYC)."]}}